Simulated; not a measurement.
{"formula": "K3(CO3)F", "space_group": "R-3c", "property": "spin–orbit splittings at the band edges", "method": {"name": "r²SCAN with spin–orbit coupling", "program": "dft", "known_error": "In our tests on 11 semiconductors with no atom heavier than tellurium, r²SCAN's split-off energies were typically 5% under the measured ones (in Carrier and Wei, arXiv:cond-mat/0403409), while its gaps are usually too narrow, and its spin splittings have had only one test against measurement (Sakano et al., arXiv:1205.3005)."}, "notes": ["The bands, and so the gap, were made self-consistent with spin–orbit coupling, with no atom moved.", "The crystal has an inversion, which with time reversal keeps every level twofold, so no band's spins are split.", "The remaining notes are on the crystal's structure and ground state.", "The gap in r²SCAN is typically 20 to 30% too narrow, by our tests."], "structure": {"cell": {"a": 7.421, "c": 16.106}, "sites": [["K", "18e", 0.4305, 0, 0.25], ["C", "6a", 0, 0, 0.25], ["O", "18e", 0.8254, 0, 0.25], ["F", "6b", 0, 0, 0]], "relaxed_in": "r²SCAN", "starting_structure": "a measured one from the Crystallography Open Database"}, "values": {"r²SCAN_gap_without_the_coupling_eV": 4.68, "r²SCAN_gap_with_the_coupling_eV": 4.68, "valence_top_at": "Γ", "conduction_bottom_at": "Γ", "valence_spin_splitting_meV": 0, "valence_spin_splitting_coefficient_α_eV_Å": 0, "conduction_spin_splitting_meV": 0, "conduction_spin_splitting_coefficient_α_eV_Å": 0}, "ground_state": {"method": "r²SCAN", "program": "dft", "energy_above_hull_meV_per_atom": 3, "magnetic_order": "none"}, "notes_on_the_results": {"notes": ["Without the coupling, neither edge is a threefold level that lies clear of the other bands, so no split-off energy is given."]}, "run_times": {"this_property": ["r²SCAN+SOC single point with band energies (16 atoms, 50 k-points, with a search for the band edges over many further k-points): 12 s on 16 vCPUs (AMD EPYC)."]}}